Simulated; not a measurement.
{"formula": "Y4RhGa3", "space_group": "Pmm2", "property": "Bader charges", "method": {"name": "r²SCAN, with Bader's analysis of the density", "program": "our DFT code", "known_error": "In our tests on over 100 crystals, our DFT code's and VASP's mean charges of an element differed by 0.01 e in the median, and by about 0.3 e at most, in perchlorates, where our DFT code's match a calculation with all the electrons."}, "notes": ["Sites are numbered by element in the order of the structure's list, and are given only where an element's atoms differ by 0.05 e or more.", "A Bader charge is not an oxidation state: in a salt it's usually smaller, and in an alloy it also counts how the atoms share the space.", "Our own script averages the atoms' charges, and gives any maximum of the density on a bond between two like atoms of a non-metal or metalloid to those atoms.", "Electrons between the atoms, as in an electride, count as an atom's unless the density has a maximum there."], "caution": "The crystal's structure or ground state is in some doubt; see the notes after the results.", "values": {"mean_charges_e": {"Y": 1.56, "Rh": -1.96, "Ga": -1.43}, "charges_of_unlike_sites_e": {"Ga1": -1.51, "Ga2": -1.28, "Ga3": -1.51}, "mean_basin_volumes_Å3": {"Y": 17.6, "Rh": 30.4, "Ga": 28.3}}, "structure": {"cell": {"a": 4.134, "b": 4.195, "c": 10.704}, "sites": [["Y", "1a", 0, 0, 0], ["Y", "1b", 0, 0.5, 0.4831], ["Y", "1c", 0.5, 0, 0.7064], ["Y", "1d", 0.5, 0.5, 0.2109], ["Rh", "1a", 0, 0, 0.2744], ["Ga", "1b", 0, 0.5, 0.7744], ["Ga", "1c", 0.5, 0, 0.4195], ["Ga", "1d", 0.5, 0.5, 0.922]], "relaxed_in": "r²SCAN", "starting_structure": "a calculated one from the Alexandria database"}, "ground_state": {"method": "r²SCAN", "program": "our DFT code", "energy_above_hull_meV_per_atom": 39, "magnetic_order": "ferromagnetic", "kind_of_order_is_decided_in_this_method": false}, "notes_on_the_results": {"notes": ["The remaining notes are on the crystal's structure and ground state.", "The magnetic order is undecided, since the lowest states are too close to rank with confidence. DFT often gives a metal weak moments that the real one lacks, so this one's may not be real."]}, "run_times": {"this_property": ["Our DFT code, r²SCAN single point with Bader charges (8 atoms, 486 k-points, spin-polarised): 61 s on 16 vCPUs (AMD EPYC)."]}}